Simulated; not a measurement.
{"formula": "CrGeNbO6", "space_group": "P4_2nm", "property": "effective masses", "method": {"name": "r²SCAN+U without spin–orbit coupling or phonons, as the bare bands' conductivity masses, averaged over each edge's carriers at 300 K", "program": "The DFT code and BoltzTraP2 26.3.1"}, "notes": ["A carrier's mass is the harmonic mean over directions.", "The distance to the next band is the least at one k-point, among the states within 0.1 eV of the edge.", "The moments are held in their order, which a real crystal may have lost at 300 K. Another order, even of nearly the same energy, can halve or double a heavy mass.", "Values are capped at 50 mₑ. A heavier mass is only rough, and the interpolation's noise can make it far too light.", "These masses can depend strongly on the U, and with the same U two codes differed by a quarter in one of our tests. Real carriers in such a crystal may hop as small polarons, which are left out.", "The remaining notes are on the crystal's structure and ground state.", "In our tests on oxides, the gap in r²SCAN with a U missed measured ones by 0.5 eV on average, and was about as often too wide as too narrow.", "r²SCAN+U can choose the wrong magnetic order, or give one to a crystal that really has none."], "caution": "Some of these results are doubtful; see the notes after them.", "values": {"electron_mass_mₑ": 2.4, "electron_masses_by_direction_mₑ": {"in the ab plane": 2.3, "along c": 2.6}, "electron_density_of_states_mass_mₑ": 3.4, "effective_density_of_conduction_states_at_300_K_per_cm3": 1.6e+20, "conduction_bottom_at": "Γ", "distance_to_the_next_conduction_band_of_its_spin_eV": 0.39, "hole_mass_mₑ": 3.4, "hole_masses_by_direction_mₑ": {"in the ab plane": 2.3, "along c": "over 50"}, "hole_density_of_states_mass_mₑ": 4.5, "effective_density_of_valence_states_at_300_K_per_cm3": 2.4e+20, "valence_top_at": "M", "distance_to_the_next_valence_band_of_its_spin_eV": 0.41}, "structure": {"cell": {"a": 4.577, "c": 8.903}, "sites": [["Cr", "2a", 0, 0, 0], ["Ge", "2a", 0, 0, 0.3323], ["Nb", "2a", 0, 0, 0.6701], ["O", "4c", 0.1901, 0.1901, 0.1723], ["O", "4c", 0.1913, 0.1913, 0.4929], ["O", "4c", 0.2053, 0.2053, 0.8294]], "relaxed_in": "r²SCAN+U (U = 1 eV on Cr)", "starting_structure": "a calculated one from the Alexandria database"}, "ground_state": {"method": "r²SCAN+U", "program": "dft", "energy_above_hull_meV_per_atom": 22, "magnetic_order": "antiferromagnetic"}, "notes_on_the_results": {"notes": ["Holes, whose edge lies at M: 2.30 mₑ in the ab plane and 89 along c, with a harmonic mean of 3.40. Their density-of-states mass, with all bands and valleys, is 4.48 mₑ. At the edge's own wavevector, the next band of its spin lies 0.63 eV lower. Among the states within 0.1 eV of the edge, that vertical distance falls to about 0.41 eV."], "on_the_method": {"known_error": "We have no test on magnets or on bands as narrow as its holes', whose masses depend strongly on the functional and the U, and whose real carriers often hop as small polarons."}}, "run_times": {"this_property": ["r²SCAN+U single point with band energies, 5 runs (18 atoms, 192 k-points, spin-polarised): from 23 s (bands at 64 k-points) to 61 s (bands at 320 k-points) on 16 vCPUs (AMD EPYC), summing to 4.1 min.", "BoltzTraP2, band interpolation and Boltzmann transport (18 atoms, 8 bands, 559 irreducible k-points): 7 s on 4 vCPUs (Intel Xeon).", "Together these used 66 vCPU-minutes."]}}